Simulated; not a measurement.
{"formula": "Sr2CaGeN", "space_group": "P4/mmm", "property": "orbital make-up of the electronic states", "method": {"name": "r²SCAN+rVV10, with Löwdin's projections of the states", "program": "our DFT code", "known_error": "In our tests on 61 crystals, our DFT code and VASP agreed within 0.05 eV on a centre and 1 point on a share nine times in ten, but another choice of orbitals often changes a share by 10 to 60% of itself, and typically moves a centre by 0.1 eV, or by 0.3 for an early metal's d and 0.7 for a metal's p."}, "notes": ["Our DFT code projects the states on free atoms' orbitals, made orthogonal by Löwdin's method, and our own script averages over energy, so counts and shares are approximate.", "A shell's centre is the mean energy of the middle 80% of its filled states, over all its element's atoms, and its marks are the means around their 10% and 90% points. Its count includes its share of the bonds, so a formally empty shell has one too.", "What a shell has below the lowest energy that is counted, as in the 2s bands of N, O and F, is left out, so its count can be short.", "Energies are from the Fermi level, and states are counted down to −12 eV, or −17 for Ge 4s. A shell may have gaps between its marks, so its centre is a mean and needn't be a level. Weight in a distant band can pull a mark far out, and the centre too.", "Densities of states are of both spins, and are converged to about 5%, except beside narrow peaks and in dips. Those at the Fermi level are averaged over about 0.1 eV, so beside a steep edge they take in its tail.", "The rest of the states lies in shells that aren't named, such as most elements' outer s, or in no orbital, as between the atoms. Most metals' empty p shells aren't projected on, so their neighbours' counts and shares take in part of that weight.", "The empty d shells of Sr and Ca are projected on for the shares, and not for the counts.", "The d shells of Sr and Ca are wide enough to take in part of the neighbours' states, so their weight at the Fermi level can be too high."], "caution": "The crystal's structure or ground state is in some doubt; see the notes after the results.", "values": {"filled_shells": {"Ge 4s": {"electrons_per_atom": 1.8, "centre_eV": -7.04, "lower_mark_eV": -7.3, "upper_mark_eV": -6.6}, "Ge 4p": {"electrons_per_atom": 4.0, "centre_eV": -0.62, "lower_mark_eV": -1.7, "upper_mark_eV": -0.2}, "N 2p": {"electrons_per_atom": 4.9, "centre_eV": -1.06, "lower_mark_eV": -2.0, "upper_mark_eV": -0.4}}, "states_at_the_fermi_level_per_eV_per_atom": 0.6, "mean_states_per_eV_per_atom_in_ranges_from_the_fermi_level": {"−1.5 to 0 eV": 1.06, "−0.3 to 0 eV": 0.9, "0 to 0.3 eV": 0.44, "0 to 1.5 eV": 0.14}, "shares_at_the_fermi_level_percent": {"Ge 4p": 53, "Sr 4d": 24, "N 2p": 12, "Ca 3d": 7, "the rest": 3}, "states_at_the_fermi_level_per_eV_per_atom_of_its_element": {"Sr 4d": 0.37, "Ca 3d": 0.22, "Ge 4s": 0.008, "Ge 4p": 1.61, "N 2p": 0.35}}, "structure": {"cell": {"a": 5.172, "c": 4.724}, "sites": [["Sr", "2e", 0, 0.5, 0.5], ["Ca", "1a", 0, 0, 0], ["Ge", "1c", 0.5, 0.5, 0], ["N", "1b", 0, 0, 0.5]], "relaxed_in": "r²SCAN+rVV10", "starting_structure": "a calculated one from the Alexandria database"}, "ground_state": {"method": "r²SCAN+rVV10", "program": "our DFT code", "energy_above_hull_meV_per_atom": 64, "magnetic_order": "ferromagnetic", "kind_of_order_is_decided_in_this_method": false}, "notes_on_the_results": {"notes": ["Within 1.5 eV of the Fermi level the density of states, per eV and atom and averaged over about 0.1 eV, is highest (2.18) at −0.45 eV. It stays above half of that from −0.78 to −0.23 eV. Within 1.5 eV of the Fermi level it is lowest (0.002) at +1.20 eV.", "The remaining notes are on the crystal's structure and ground state.", "The magnetic order is undecided, since a rougher run with opposed spins, which are slight within the atomic spheres, ended near or below parallel spins and wasn't followed up. DFT often gives a metal weak moments that the real one lacks, so this one's may not be real."]}, "run_times": {"this_property": ["Our DFT code, r²SCAN+rVV10 single point with density of states, 2 runs (5 atoms, 392 k-points, 2,366-point k-mesh for the density of states, spin-polarised): 24 to 26 s each on 16 vCPUs (AMD EPYC).", "Of these, the runs added for the analysis of the shells (methods run: r²SCAN+rVV10) used 6.4 vCPU-minutes.", "Of these, the runs added for the analysis of the Fermi level (methods run: r²SCAN+rVV10) used 6.9 vCPU-minutes.", "A calculation may also rest on runs that weren't added for it."]}}